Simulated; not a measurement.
{"formula": "MnAl", "space_group": "P4/mmm", "property": "electric field gradients and quadrupole couplings", "method": {"name": "r²SCAN", "program": "dft", "known_error": "In our tests on 74 crystals, none a known magnet or with a U, 83 quadrupole couplings lay typically 10% from the measured ones, but small ones can be far off, and in four salts with nearly degenerate d orbitals Fe's Mössbauer splittings were mostly 1.6 to 3 times too large."}, "notes": ["The gradients are for atoms at rest. Vzz is the tensor's principal value of largest size. A coupling is the size of eQVzz/h, for the isotope's tabulated quadrupole moment Q (Stone, IAEA, INDC(NDS)-0833, 2021).", "The gradients are those of the magnetic state, whose order, uneven filling of the orbitals or slight distortion can give a site a gradient or an asymmetry that the structure's symmetry forbids. Where it makes a site's atoms differ, the largest is given. An NQR line leaves out the hyperfine field of that order, which would split it.", "The remaining notes are on the crystal's structure and ground state.", "r²SCAN can give a metal moments that are too large, or that the real one lacks, and can choose the wrong order.", "r²SCAN's large moments on Mn made several metals' volumes over 5% too large in our tests."], "caution": "Some of these results are doubtful; see the notes after them.", "structure": {"cell": {"a": 2.784, "c": 3.583}, "sites": [["Mn", "1a", 0, 0, 0], ["Al", "1d", 0.5, 0.5, 0.5]], "relaxed_in": "r²SCAN", "starting_structure": "a calculated one from the Materials Project"}, "values": {"sites": {"Mn": {"Vzz_1e21_V_per_m2": 5.14, "asymmetry": 0.0, "isotope": "55Mn", "quadrupole_coupling_size_MHz": 41.0, "highest_NQR_line_MHz": 12.3}, "Al": {"Vzz_1e21_V_per_m2": -0.79, "asymmetry": 0.0, "Vzz_axis": "along c", "isotope": "27Al", "quadrupole_coupling_size_MHz": 2.81, "highest_NQR_line_MHz": 0.843}}}, "ground_state": {"method": "r²SCAN", "program": "dft", "energy_above_hull_meV_per_atom": 0, "magnetic_order": "antiferromagnetic"}, "notes_on_the_results": {"notes": ["By Löwdin's projections, Al's p orbital along the axis of Vzz holds 0.94 electrons, and the two across it 0.82 each on average. These counts move charge from anions to cations, so they compare only between sites with like neighbours, and to about 0.03 electron. So small an imbalance says little about the gradient.", "At Mn, a coarser mesh of k-points may change the gradient by up to a quarter, or by 0.04 × 10²¹ V/m² where it is small.", "The remaining notes are on the crystal's structure and ground state.", "The crystal's relaxation began in space group Pm-3m with 2 atoms in the primitive cell, and didn't keep that symmetry.", "Against the structure on which the magnetic orders were first compared, the lowest one's relaxation strains the crystal by up to 16.7%."]}, "run_times": {"this_property": ["r²SCAN single point with electric field gradients, 2 runs (4 atoms, spin-polarised): 5 s (7,056 k-points) and 16 s (17,248 k-points) on 16 vCPUs (AMD EPYC).", "r²SCAN single point (4 atoms, 4,096 k-points, spin-polarised): 17 s on 4 vCPUs (AMD EPYC).", "Together these used 6.7 vCPU-minutes."]}}